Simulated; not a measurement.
{"formula": "LaAuGa4", "space_group": "P2_1/m", "property": "optical response and colour of a metal", "method": {"name": "r²SCAN", "program": "dft", "known_error": "In our tests on 21 metals, its reflectance near 633 nm missed the measured one by 4 percentage points in the median, but by 19 to 28 in copper, TiN and AuAl₂, and in an earlier test by 38 in VN."}, "notes": ["The spectrum is that of independent particles, without local fields or spin–orbit coupling. The free electrons' damping isn't calculated, but taken as 0.1 eV. The transitions between bands are smeared by 0.1 eV, and their lifetimes, which would smooth peaks and dips, are left out.", "A reflectance is a flat surface's at normal incidence, and the colour is that of its mirror reflection in daylight. They and ε are means over polarisations. The film is free-standing and has that mean ε, and the sunlight is AM1.5G. The sphere is far smaller than the wavelength, and a value for a range is a mean over photon energy.", "r²SCAN misplaces the f levels of La, so the transitions from or to them are unreliable.", "The lowest plasmon is taken as the first energy at which ε₁ rises through zero with an ε₂ under 2, or under 5 if that zero is sharp. The strongest peak of energy loss can lie far higher. Over 8 eV ε₁ often grazes zero, so the plasmon can be many eV wide, and another zero could have counted. Its energy hasn't been tested against measurement."], "values": {"unscreened_plasma_energy_of_free_electrons_eV": 4.48, "least_unscreened_plasma_energy_over_polarisations_eV": 4.17, "polarisation_of_plasmon_and_onset": "none, as they are those of the mean ε", "lowest_plasmon_eV": 13.19, "interband_onset_eV": null, "reflectance_percent": {"450 nm": 61, "550 nm": 65, "633 nm": 66, "650 nm": 66}, "permittivity_at_633_nm": {"ε1": -10, "ε2": 26}, "interband_ε2": {"0.5 eV": 117, "0.75 eV": 79, "1 eV": 50, "1.25 eV": 37, "1.5 eV": 30, "2 eV": 25, "3 eV": 14, "5 eV": 6.4}, "plasmonic_quality_−ε1/ε2_at_633_nm": 0.39, "colour_CIELAB": {"L*": 84, "a*": 0, "b*": 3, "C*": 3}, "sunlight_absorbed_by_an_opaque_piece_percent": 31, "daylight_through_a_10_nm_film_percent": 18, "width_of_hyperbolic_range_eV": 0.0, "absorption_of_a_small_sphere_in_water_um2_per_um3": {"400 to 700 nm": 13, "700 to 1350 nm": 3.7}, "mean_interband_ε2_from_800_to_2500_nm": 58}, "structure": {"cell": {"a": 4.375, "b": 6.814, "c": 8.4, "beta": 105.21}, "sites": [["La", "2e", 0.3854, 0.25, 0.7702], ["Au", "2e", 0.7205, 0.25, 0.4428], ["Ga", "2a", 0, 0, 0], ["Ga", "2e", 0.5621, 0.25, 0.131], ["Ga", "4f", 0.1755, 0.0504, 0.3525]], "relaxed_in": "r²SCAN", "starting_structure": "a calculated one from the Alexandria database"}, "ground_state": {"method": "r²SCAN", "program": "dft", "energy_above_hull_meV_per_atom": 109, "magnetic_order": "none"}, "notes_on_the_results": {"notes": ["The free electrons' plasma energy is 4.48 eV (4.6 along b, 4.6 along a and 4.2 perpendicular to the ab plane). With the transitions between bands, the lowest plasmon lies at 13.19 eV, where the mean ε₁ rises through zero and ε₂, with the free electrons' part, is 0.55.", "The mean ε₂ of the transitions between bands is already over 1 at 0.3 eV, the lowest energy that is looked at, so no onset is given. A clear window, in which it stays under 1 just above the plasmon, is looked for only where the plasmon lies under 5 eV.", "At 633 nm, depending on the polarisation, the reflectance runs from 63 to 68%, a contrast of 5 points.", "The absorption of a small sphere of it in water has no strong, clear peak between 0.5 and 5 eV, but rises to 82 μm² per μm³ by 5 eV. The sphere's plasmon needs ε₁ near −3.5 and a small ε₂.", "The remaining notes are on the crystal's structure and ground state.", "The crystal's structure is within 0.1 Å of space group Cmcm."]}, "run_times": {"this_property": ["r²SCAN single point with independent-particle optics (12 atoms, 288 k-points, 144-point k-mesh for the optics, 178 bands, k·p interpolation between the k-points): 2.1 min on 16 vCPUs (Intel Xeon)."]}}